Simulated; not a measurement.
{"formula": "Ca2NiF6", "space_group": "P4_2/mnm", "property": "band gap", "method": {"name": "HSE06, without phonons or spin–orbit coupling", "program": "dft", "known_error": "In our tests on 44 magnetic insulators of 3d metals, HSE06 missed the measured gap, mostly an edge of absorption, by 0.7 eV on average, and was usually too wide."}, "notes": ["The least direct gap is taken within one spin.", "Excitations within a partly filled d shell can absorb light far below this gap.", "The remaining notes are on the crystal's structure and ground state.", "r²SCAN+U can choose the wrong magnetic order, or give one to a crystal that really has none."], "caution": "The crystal's structure or ground state is in some doubt; see the notes after the results.", "values": {"band_gap_eV": 6.54, "gap_type": "indirect", "valence_top_at": "M", "conduction_bottom_at": "Γ", "least_direct_gap_eV": 6.57, "least_direct_gap_at": "M", "sizes_of_the_largest_moments_within_atomic_spheres_μB": {"Ni": 1.77}}, "structure": {"cell": {"a": 5.008, "c": 10.138}, "sites": [["Ca", "4e", 0, 0, 0.334], ["Ni", "2a", 0, 0, 0], ["F", "4f", 0.2859, 0.2859, 0], ["F", "8j", 0.3141, 0.3141, 0.3476]], "relaxed_in": "r²SCAN+U (U = 2.4 eV on Ni)", "starting_structure": "a calculated one from the Alexandria database"}, "ground_state": {"method": "r²SCAN+U", "program": "dft", "energy_above_hull_meV_per_atom": 71, "band_gap_eV": 5.45, "magnetic_order": "ferromagnetic", "kind_of_order_is_decided_in_this_method": false}, "notes_on_the_results": {"notes": ["Both edges belong to the minority spin.", "The remaining notes are on the crystal's structure and ground state.", "The magnetic order is undecided, since the lowest states are too close to rank with confidence.", "The gap depends on the order: in r²SCAN+U and on the same k-points, another state, with opposed spins and no net moment, has a gap that is 0.07 eV wider."]}, "run_times": {"this_property": ["HSE06 single point with band energies (18 atoms, 18 k-points, bands at 6 k-points, spin-polarised): 49 s on 16 vCPUs (AMD EPYC)."]}}